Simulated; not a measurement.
{"formula": "BaCa2PtO5", "space_group": "Immm", "property": "relaxed structure and formation energy", "method": {"name": "r²SCAN", "program": "our DFT code", "known_error": "On oxides and halides in our tests, it missed measured formation enthalpies by 0.07 eV per atom and volumes by 1% on average. Its competing phases and elements may have used one too. Put on one zero, their energies agreed within 0.13 meV per atom in nine of ten, but about one magnetic run in fifty ended in another state."}, "notes": ["A learned potential took the relaxation's first steps, and DFT finished it. No distortion of lower symmetry was looked for, except any that an order of spins or orbitals brings, so the crystal may be unstable against one.", "The values with spin–orbit coupling rest on a further run, with no atom moved. All the others leave it out. In our tests on six compounds, our DFT code and VASP differed by 0.01 eV per atom on average in the coupling's effect on the formation energy.", "The hull is built from a list of measured and predicted phases of these elements, in the same method. Most of those were relaxed by a learned potential and then loosely by DFT, which in a few left the potential's cell as it was.", "In our tests the cohesive energies of 22 transition metals missed by 0.4 eV per atom on average, and a compound carries its elements' errors in proportion.", "A label such as O1 counts that element's sites, in the structure's order.", "The formation energy is relative to bcc Ba, fcc Ca, fcc Pt and O₂ molecules.", "Our list of phases has no other structure of this formula, so none was compared."], "caution": "Some of these results are doubtful; see the notes after them.", "values": {"formation_energy_eV_per_atom": -2.363, "energy_above_hull_meV_per_atom": 33, "cohesive_energy_eV_per_atom": 5.26, "band_gap_eV": 0.31, "gap_is_direct": false, "least_direct_gap_eV": 1.11, "density_g_per_cm3": 6.46, "volume_Å3_per_atom": 14.07, "magnetic_order": "none", "formation_energy_with_spin_orbit_eV_per_atom": -2.375, "band_gap_with_spin_orbit_eV": 0.27, "least_direct_gap_with_spin_orbit_eV": 1.14, "dimensions_of_bonding": 3, "is_polar": false, "nearest_neighbours_Å": {"Pt–O": 1.96, "Ca–O": 2.28, "Ba–O": 2.9}, "neighbours": {"Ba": "10 O (2 at 2.90 and 8 at 2.92 Å)", "Ca": "7 O (2 at 2.28, 1 at 2.37 and 4 at 2.53 Å)", "Pt": "6 O (2 at 1.96 and 4 at 2.04 Å) [PtO₆ octahedron, angles 84 to 96°]", "O1": "2 Pt at 1.96 Å (180° apart), 2 Ca at 2.37 Å and 2 Ba at 2.90 Å", "O2": "1 Pt at 2.04 Å, 3 Ca (1 at 2.28 and 2 at 2.53 Å) and 2 Ba at 2.92 Å"}, "shortest_distances_of_other_pairs_Å": {"Ca–Pt": 3.08, "Ba–Pt": 3.5, "Ca–Ca": 3.6, "Ba–Ca": 3.74, "Ba–Ba": 3.92, "Pt–Pt": 3.92}, "lowest_mixture_of_other_formulas": [{"formula": "BaPtO3", "space_group": "P6_3cm", "share_of_atoms": 0.556, "formation_energy_eV_per_atom": -1.738, "structure_is_by_analogy": true}, {"formula": "CaO", "space_group": "Fm-3m", "share_of_atoms": 0.444, "formation_energy_eV_per_atom": -3.219, "structure_is_from": "the Materials Project"}], "energy_above_that_mixture_meV_per_atom": 33}, "structure": {"cell": {"a": 3.919, "b": 5.79, "c": 11.159}, "sites": [["Ba", "2a", 0, 0, 0], ["Ca", "4j", 0.5, 0, 0.2876], ["Pt", "2c", 0.5, 0.5, 0], ["O", "2d", 0.5, 0, 0.5], ["O", "8l", 0, 0.2346, 0.3639]], "relaxed_in": "r²SCAN", "before_relaxation": {"source": "a calculated one from the Alexandria database", "space_group": "Immm", "cell": {"a": 3.978, "b": 5.859, "c": 11.282}, "sites": [["Ba", "2a", 0, 0, 0], ["Ca", "4j", 0.5, 0, 0.2873], ["Pt", "2c", 0.5, 0.5, 0], ["O", "2d", 0.5, 0, 0.5], ["O", "8l", 0, 0.2351, 0.3633]]}}, "notes_on_the_results": {"notes": ["With a gap as narrow as this crystal's, r²SCAN can put the wrong valley lowest, as it does in Ge.", "Through its 10 O, Ba shares faces with 2 Ba, 4 Ca and 4 Pt, edges with 4 Ca, and corners with 2 Ba and 8 Ca. Through its 7 O, Ca shares faces with 2 Ba and 2 Pt, edges with 2 Ba and 6 Ca, and corners with 4 Ba, 1 Ca and 2 Pt. Through its 6 O, Pt shares faces with 4 Ba and 4 Ca, and corners with 4 Ca and 2 Pt (Pt–O–Pt 180°).", "No moments survive from a start with parallel spins.", "The band gap is indirect, from the zone-boundary point k = (0.5, 0, 0.5) to Γ. The least direct gap lies at the zone-boundary point k = (0, 0.5, 0.5). Here k is in the reciprocal axes of the conventional cell.", "In r²SCAN, a gap as narrow as this crystal's is often half the real one, or less."]}, "run_times": {"relaxation_and_ground_state": ["The learned potential PET-MAD, first guess at the structure, which DFT may not use (9 atoms): 14 s on 4 vCPUs (AMD EPYC).", "Our DFT code, r²SCAN single point, 6 runs (9 atoms): from 8 s (120 k-points, light settings) to 17 s (384 k-points) on 4 vCPUs (AMD EPYC), summing to 70 s.", "Our DFT code, r²SCAN relaxation (9 atoms, 135 k-points, 5 steps): 13 s on 4 vCPUs (AMD EPYC).", "Our DFT code, r²SCAN single point with band energies (9 atoms, 192 k-points, bands at 175 k-points): 14 s on 16 vCPUs (AMD EPYC).", "Our DFT code, r²SCAN single point with band energies, 4 runs (9 atoms, 192 k-points): from 12 s (bands at 10 k-points) to 17 s (bands at 35 k-points) on 4 vCPUs (AMD EPYC), summing to 58 s.", "Our DFT code, r²SCAN+SOC single point with band energies (9 atoms, 120 k-points, bands at 11 k-points): 8 s on 16 vCPUs (AMD EPYC).", "Together these used 16 vCPU-minutes."]}}